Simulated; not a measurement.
{"conductor": "Cu (fcc)", "boundary": "Σ11 (441)/(-2-25)[1-10] asymmetric tilt boundary", "disorientation_deg": 50.5, "series": ["The resistance of grain boundaries in Cu (fcc): the misorientation of the (113) twin, on other planes through [1-10]", "The resistance of the Σ11 (441)/(-2-25)[1-10] asymmetric tilt boundary in cubic conductors"], "method": "Landauer transmission at zero bias between two semi-infinite perfect crystals, from plane-wave PAW DFT in our DFT code, in r²SCAN, PBEsol and LAK (the meta-GGA of Lebeda, Aschebrock and Kümmel), all on one structure. The junction's potential comes from a slab of 172 atoms, with about 15 Å or more of each crystal, k-points that span 38 Å or more, a Gaussian smearing of 0.1 eV and no search for lower electronic states. The program then solved that slab again with Fermi–Dirac occupations at 300 K, on k-points that it chose for an error of 1% in the resistance (420 inequivalent ones in r²SCAN, where the table of runs counts the first run's). Each crystal's potential comes from a bulk run of its own. The plane waves fade out smoothly around 450 eV in r²SCAN, 360 eV in PBEsol and 570 eV in LAK. The conductance per area, G, is averaged over the electrons' energies at 300 K, with the atoms at rest, and is summed over 904 inequivalent k-points in r²SCAN, which the program refined. With G₁ and G₂ the perfect crystals' ballistic conductances, the specific resistance is 1/G − (1/G₁ + 1/G₂)/2, a formula that takes the arriving electrons' directions to be randomised. 1 fΩ m² is 10⁻¹⁵ Ω m².", "structure_found_by": "The clean boundary is flat, ordered and at 0 K. 8,699 trials on interatomic potentials, ranked by the learned potential PET-MAD, proposed its forms. r²SCAN relaxed the best in a periodic bicrystal, whose boundaries are about 12 Å apart, and this is the lowest that ended soundly, or the simplest that ties with it. It was then set between two perfect crystals at r²SCAN's lattice, which were held at the offset of that bicrystal's grains, and r²SCAN relaxed the 24 Å between them again, in a slab with about 7 Å or more of each.", "tests": "On 15 ordered grain boundaries in 11 conductors, 25 Å of each crystal in the slab changed the resistance by at most 0.5%. Relaxing a region about 10 Å thicker around each of those boundaries changed its resistance by at most 2%. As a second code, SIESTA with TBtrans repeated 200 of our smaller ordered boundaries in PBEsol, on the same structures and by the same formula. Of those, 95 had a guest, and 183 were drawn at random. It gave no result on 2 more. Our DFT code's whole resistance differed from SIESTA's by a median 1.3%, and by at most 20%.", "lab_check": "This method missed its lab check. As a share of what measured polycrystals show for each boundary crossed, which is itself uncertain by up to twofold, the median resistance of clean coincidence boundaries was about 90% in Al, 20% in Cu and 20% in Ni. Against less certain measurements it was about 50% in Au and 80% in Mo. Aluminium's coherent twin resisted 9 times as much as in its one measurement, in each of two programs. Earlier studies by this method missed too, as real boundaries in bulk metals resisted more than the calculated ones.", "doubts": ["Some of these results are doubtful; see the notes after them."], "results": {"r²SCAN": {"specific_resistance_fOhm_m2": 0.163, "conductance_per_fOhm_m2": 0.9675, "perfect_crystal's_ballistic_conductance_per_fOhm_m2": {"lower grain": 1.16, "upper grain": 1.13}, "percent_of_channels_reflected": {"lower grain": 16.9, "upper grain": 14.7}, "percent_that_must_reflect_for_want_of_a_channel_at_the_same_wavevector_of_this_cell": {"lower grain": 7.0, "upper grain": 5.0}, "program's_estimate_of_the_k_sum's_error_in_the_conductance_percent": 0.5}, "PBEsol": {"specific_resistance_fOhm_m2": 0.16, "conductance_per_fOhm_m2": 0.9706, "perfect_crystal's_ballistic_conductance_per_fOhm_m2": {"lower grain": 1.16, "upper grain": 1.14}, "percent_of_channels_reflected": {"lower grain": 16.6, "upper grain": 14.5}, "percent_that_must_reflect_for_want_of_a_channel_at_the_same_wavevector_of_this_cell": {"lower grain": 7.0, "upper grain": 4.0}, "program's_estimate_of_the_k_sum's_error_in_the_conductance_percent": 0.5}, "LAK": {"specific_resistance_fOhm_m2": 0.169, "conductance_per_fOhm_m2": 0.9605, "perfect_crystal's_ballistic_conductance_per_fOhm_m2": {"lower grain": 1.16, "upper grain": 1.13}, "percent_of_channels_reflected": {"lower grain": 17.3, "upper grain": 15.1}, "percent_that_must_reflect_for_want_of_a_channel_at_the_same_wavevector_of_this_cell": {"lower grain": 7.0, "upper grain": 5.0}, "program's_estimate_of_the_k_sum's_error_in_the_conductance_percent": 0.4}}, "range_across_methods_as_percent_of_their_mean": 4.9, "resistivity_that_one_such_boundary_across_a_line_every_10_nm_would_add_uOhm_cm": {"r²SCAN": 1.63, "PBEsol": 1.6, "LAK": 1.69}, "the_boundary": {"about": "In r²SCAN, for the clean boundary in the periodic bicrystal. A bond joins atoms within 3.05 Å. An atom is disturbed if its neighbours lie, as a root mean square, over a tenth of the shortest bond from their places in either grain. The grains are distorted even in their middles, so the bicrystal's two boundaries interact. ", "lattice_constants_A": [3.576, 3.576, 3.576], "energy_J_m2": 0.736, "excess_volume_A3_per_A2": 0.14, "repeat's_area_A2": 36.7, "the_boundary's_plane_is": "no mirror or glide plane", "disturbed_atoms_per_nm2": 47.7, "net_bonds_missing_per_nm2": 10.9, "shortest_distances_A": {"bicrystal": {"Cu–Cu": 2.35}, "bulk": {"Cu–Cu": 2.53}}}, "its_electrons": {"method": "r²SCAN", "percent_reflected_at_0.15_eV_below_the_Fermi_level_at_it_and_0.15_eV_above": [15, 16, 17], "least_and_most_Bader_charge_e": {"between_the_crystals": {"Cu": [-0.06, 0.04]}, "in_the_lower_crystal": {"Cu": 0.0}}}, "structure": {"repeat_in_the_plane_A": [[2.5284, 0.0, 0.0], [0.0, 14.5244, 0.0]], "lower_crystal": {"fills_the_heights_below_A": 0.414, "vectors_A": [[-2.5284, 0.0, 0.0], [0.0, -14.5244, 0.0], [1.2642, 5.5017, 0.3112]], "atoms_A": [["Cu", 1.896, 13.534, 5.86]]}, "atoms_between_A": [["Cu", 0.632, 7.157, 0.562], ["Cu", 1.896, 12.639, 0.883], ["Cu", 0.632, 3.639, 1.183], ["Cu", 1.896, 9.131, 1.503], ["Cu", 0.632, 0.09, 1.807], ["Cu", 1.896, 5.631, 2.114], ["Cu", 0.631, 11.089, 2.452], ["Cu", 1.896, 2.087, 2.72], ["Cu", 0.632, 7.605, 3.061], ["Cu", 1.895, 13.055, 3.377], ["Cu", 0.631, 4.096, 3.65], ["Cu", 1.895, 9.554, 4.024], ["Cu", 0.63, 0.519, 4.265], ["Cu", 1.896, 6.085, 4.607], ["Cu", 0.63, 11.51, 4.965], ["Cu", 1.895, 2.538, 5.163], ["Cu", 0.631, 8.028, 5.599], ["Cu", 1.893, 13.482, 5.859], ["Cu", 0.634, 4.549, 6.118], ["Cu", 0.63, 0.958, 6.677], ["Cu", 1.893, 9.98, 6.548], ["Cu", 1.894, 6.49, 7.146], ["Cu", 1.906, 2.995, 7.588], ["Cu", 0.628, 11.972, 7.477], ["Cu", 0.624, 8.438, 8.155], ["Cu", 1.892, 13.967, 8.35], ["Cu", 0.628, 4.895, 8.633], ["Cu", 0.663, 1.444, 9.021], ["Cu", 1.889, 10.416, 9.017], ["Cu", 1.876, 6.864, 9.678], ["Cu", 1.883, 3.218, 10.142], ["Cu", 0.579, 12.562, 9.985], ["Cu", 0.584, 8.759, 10.794], ["Cu", 0.613, 5.173, 11.068], ["Cu", 0.454, 0.583, 11.158], ["Cu", 1.822, 10.834, 11.337], ["Cu", 0.564, 2.944, 12.269], ["Cu", 1.778, 13.206, 12.127], ["Cu", 1.843, 7.027, 12.245], ["Cu", 1.78, 1.011, 13.268], ["Cu", 1.804, 9.229, 13.319], ["Cu", 0.547, 5.172, 13.471], ["Cu", 0.54, 11.356, 13.326], ["Cu", 1.812, 3.25, 14.44], ["Cu", 0.522, 13.636, 14.275], ["Cu", 0.549, 7.406, 14.511], ["Cu", 0.533, 1.334, 15.432], ["Cu", 1.799, 11.716, 15.334], ["Cu", 1.81, 5.498, 15.623], ["Cu", 0.537, 9.625, 15.652], ["Cu", 1.795, 13.93, 16.426], ["Cu", 0.543, 3.559, 16.61], ["Cu", 1.805, 7.726, 16.746], ["Cu", 0.535, 11.949, 17.382], ["Cu", 1.802, 1.609, 17.593], ["Cu", 0.542, 5.783, 17.795], ["Cu", 1.8, 9.912, 17.967], ["Cu", 0.535, 14.162, 18.563], ["Cu", 1.805, 3.819, 18.779], ["Cu", 0.538, 7.978, 18.979], ["Cu", 1.8, 12.159, 19.473], ["Cu", 0.538, 1.844, 19.753], ["Cu", 1.803, 6.02, 19.984], ["Cu", 0.536, 10.157, 20.23], ["Cu", 1.801, 14.377, 20.699], ["Cu", 0.539, 4.047, 20.952], ["Cu", 1.801, 8.206, 21.201], ["Cu", 0.536, 12.377, 21.602], ["Cu", 1.802, 2.062, 21.911], ["Cu", 0.538, 6.24, 22.176], ["Cu", 1.801, 10.39, 22.458], ["Cu", 0.537, 0.068, 22.839], ["Cu", 1.802, 4.259, 23.123], ["Cu", 0.537, 8.428, 23.41], ["Cu", 1.801, 12.598, 23.754], ["Cu", 0.538, 2.273, 24.071]], "upper_crystal": {"fills_the_heights_above_A": 24.207, "vectors_A": [[2.5284, 0.0, 0.0], [0.0, 14.5244, 0.0], [-1.2642, 4.1813, 0.3112]], "atoms_A": [["Cu", 1.801, 9.966, 18.138]]}}, "notes_on_the_results": {"doubts": ["Few or none of the search's random starts led straight to this form, so a lower one may well exist.", "A lower candidate was set aside, since its grains had distorted to their middles or its relaxation hadn't ended.", "The bicrystal in which it was searched was distorted even in its grains' middles, so thicker grains may have another form.", "An atom moved by 0.2 Å in the last relaxation, so this form differs from the bicrystal's."]}, "run_times": ["r²SCAN relaxation between two leads, in our DFT code (120 atoms): 44 s on one H200.", "r²SCAN transmission in our DFT code (172 atoms): 3,136 s on one H200.", "PBEsol transmission in our DFT code (172 atoms): 1,401 s on one H200.", "LAK transmission in our DFT code (172 atoms): 4,842 s on one H200."]}